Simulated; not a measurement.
{"formula": "Zr2As2TeSe", "space_group": "Imm2", "property": "orbital make-up of the electronic states", "method": {"name": "r²SCAN, with Löwdin's projections of the states", "program": "our DFT code", "known_error": "In our tests on 61 crystals, our DFT code and VASP agreed within 0.05 eV on a centre and 1 point on a share nine times in ten, but another choice of orbitals often changes a share by 10 to 60% of itself, and typically moves a centre by 0.1 eV, or by 0.3 for an early metal's d and 0.7 for a metal's p."}, "notes": ["Our DFT code projects the states on free atoms' orbitals, made orthogonal by Löwdin's method, and our own script averages over energy, so counts and shares are approximate.", "A shell's centre is the mean energy of the middle 80% of its filled states, over all its element's atoms, and its marks are the means around their 10% and 90% points. Its count includes its share of the bonds, so a formally empty shell has one too.", "Energies are from the Fermi level, and states are counted down to −17 eV. A shell may have gaps between its marks, so its centre is a mean and needn't be a level. Weight in a distant band can pull a mark far out, and the centre too.", "Densities of states are of both spins, and are converged to about 5%, except beside narrow peaks and in dips. Those at the Fermi level are averaged over about 0.1 eV, so beside a steep edge they take in its tail.", "The rest of the states lies in shells that aren't named, such as most elements' outer s, or in no orbital, as between the atoms. Most metals' empty p shells aren't projected on, so their neighbours' counts and shares take in part of that weight.", "These states are calculated without spin–orbit coupling, which would split Se 4p and Te 5p."], "caution": "The crystal's structure or ground state is in some doubt; see the notes after the results.", "values": {"filled_shells": {"Zr 4d": {"electrons_per_atom": 3.0, "centre_eV": null, "lower_mark_eV": null, "upper_mark_eV": -0.6}, "As 4s": {"electrons_per_atom": 1.6, "centre_eV": -10.68, "lower_mark_eV": -12.3, "upper_mark_eV": -6.6}, "As 4p": {"electrons_per_atom": 3.5, "centre_eV": -2.77, "lower_mark_eV": -6.3, "upper_mark_eV": -0.9}, "Te 5s": {"electrons_per_atom": 1.7, "centre_eV": -11.21, "lower_mark_eV": -12.2, "upper_mark_eV": -9.0}, "Te 5p": {"electrons_per_atom": 4.2, "centre_eV": -2.87, "lower_mark_eV": -5.0, "upper_mark_eV": -1.0}, "Se 4p": {"electrons_per_atom": 4.5, "centre_eV": -2.8, "lower_mark_eV": -4.8, "upper_mark_eV": -1.1}}, "states_at_the_fermi_level_per_eV_per_atom": 0.068, "mean_states_per_eV_per_atom_in_ranges_from_the_fermi_level": {"−1.5 to 0 eV": 0.65, "−0.3 to 0 eV": 0.29, "0 to 0.3 eV": 0.062, "0 to 1.5 eV": 0.19}, "shares_at_the_fermi_level_percent": {"Zr 4d": 45, "As 4p": 27, "Te 5p": 14, "Se 4p": 12, "the rest": 2}, "states_at_the_fermi_level_per_eV_per_atom_of_its_element": {"Zr 4d": 0.092, "As 4s": 0.001, "As 4p": 0.056, "Te 5s": 0.001, "Te 5p": 0.056, "Se 4p": 0.048}}, "structure": {"cell": {"a": 3.702, "b": 5.348, "c": 13.264}, "sites": [["Zr", "2a", 0, 0, 0], ["Zr", "2a", 0, 0, 0.2498], ["As", "4d", 0, 0.2394, 0.6234], ["Te", "2b", 0, 0.5, 0.3314], ["Se", "2b", 0, 0.5, 0.9101]], "relaxed_in": "r²SCAN", "starting_structure": "a calculated one from the Open Quantum Materials Database"}, "ground_state": {"method": "r²SCAN", "program": "our DFT code", "energy_above_hull_meV_per_atom": 38, "magnetic_order": "none"}, "notes_on_the_results": {"notes": ["Part of Zr 4d lies far down, among the s bands, which pull its lower mark down to −7.9 eV, and can pull its centre too, which comes out at −2.41 eV, so neither is given as a value.", "Within 1.5 eV of the Fermi level the density of states, per eV and atom and averaged over about 0.1 eV, is highest (1.22) at −1.40 eV. Within 1.5 eV of the Fermi level it is lowest (0.044) at +0.05 eV.", "The remaining notes are on the crystal's structure and ground state.", "The ground state's bands, in r²SCAN, touch or overlap only slightly, and that functional can close a real gap."]}, "run_times": {"this_property": ["Our DFT code, r²SCAN single point with density of states (6 atoms, 10×10×10 k-mesh, 18×18×18 k-mesh for the density of states): 55 s on 16 vCPUs (AMD EPYC)."]}}